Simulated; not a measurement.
{"formula": "AgBiS2", "space_group": "R-3m", "property": "surface energy and band edges", "of": {"face": "(0 1 -1 2)", "termination": "half a plane of S, with AgBi at 1.65 Å beneath it as cut"}, "method": {"name": "r²SCAN on a slab, with HSE06 for the band edges that are marked so", "program": "dft", "known_error": "In our tests on ten faces, ionisation energies were on average 0.4 eV off in HSE06 and 0.8 in r²SCAN, and up to 1.1 and 1.7 too low (MgO), and seven faces' affinities 0.3 and 0.4 eV off on average, and up to 0.9 and 1.2; the surface energy is untested."}, "notes": ["The cut leaves half of one plane on each side, and a face that ends in a whole plane can have very different values.", "The cut breaks 14.7 Ag–S (2.79 Å) and 7.4 Bi–S (2.84 Å) bonds per nm², for the two new faces together.", "The slab is bare and stoichiometric. A learned potential (PET-OMat) chose its cut and starting positions, from which r²SCAN relaxed it, with its middle held. A reconstruction may have been missed.", "The remaining notes are on the crystal's structure and ground state.", "A measured crystal that otherwise matches it is reported with a distortion to a lower symmetry, which the calculated one lacks.", "r²SCAN puts Cu's and Ag's filled d levels too high, so such a compound's gap is typically 0.6 to 1.1 eV too narrow, and can close.", "With spin–orbit coupling a gap in r²SCAN is usually too narrow, so it needn't be nearer the real one than the gap without."], "values": {"surface_energy_J_per_m2": 0.32, "ionisation_energy_eV": 5.32, "electron_affinity_eV": 4.54, "ionisation_energy_hse06_eV": 5.57, "electron_affinity_hse06_eV": 4.47, "gap_at_face_eV": 0.78, "tensile_surface_stress_averaged_over_directions_N_per_m": 0.0, "outer_atoms_move_out_from_slab_middle_A": {"S": -0.32}}, "structure": {"cell": {"a": 4.027, "c": 19.01}, "sites": [["Ag", "3a", 0, 0, 0], ["Bi", "3b", 0, 0, 0.5], ["S", "6c", 0, 0, 0.2525]], "relaxed_in": "r²SCAN", "starting_structure": "a calculated one from the Materials Project", "slab": {"atoms": 28, "thickness_A": 22.9, "surface_cell": {"a": 4.03, "b": 6.75, "gamma": 90.0}}}, "ground_state": {"method": "r²SCAN", "program": "dft", "energy_above_hull_meV_per_atom": 10, "magnetic_order": "none"}, "notes_on_the_results": {"notes": ["The values leave out spin–orbit coupling, which takes the crystal's gap from 0.78 to 0.37 eV, and can move both band edges.", "The remaining notes are on the crystal's structure and ground state.", "The crystal lies 10 meV per atom above another structure of this formula, one from our own calculations in space group P3_121."]}, "run_times": {"this_property": ["The learned potential PET-OMat, first guess at the structure, which DFT may not use (4 atoms): 21 s on 4 vCPUs (Intel Xeon).", "The learned potential PET-OMat, screening and relaxations of candidate slabs, 3 runs (at most 128 atoms): from 27 s (1 face) to 5.5 min (13 faces) on 16 vCPUs, summing to 6.8 min.", "r²SCAN relaxation in a fixed cell, 6 runs (cell with vacuum): from 17 s (16 atoms, 24 k-points, 6 steps) to 37 s (28 atoms, 24 k-points, 8 steps) on 16 vCPUs (AMD EPYC), summing to 2.4 min.", "r²SCAN single point, 5 runs (cell with vacuum): from 10 s (20 atoms, 35 k-points) to 19 s (32 atoms, 28 k-points) on 16 vCPUs (AMD EPYC), summing to 70 s.", "r²SCAN single point, 7 runs: from 15 s (4 atoms, 336 k-points) to 30 s (16 atoms, 35 k-points, cell with vacuum) on 4 vCPUs (AMD EPYC), summing to 2.4 min.", "r²SCAN single point with band energies, 3 runs (bands at 26 k-points, cell with vacuum): from 21 s (24 atoms, 35 k-points) to 42 s (32 atoms, 28 k-points) on 16 vCPUs (AMD EPYC), summing to 99 s.", "r²SCAN single point with band energies (4 atoms, 196 k-points, bands at 1 k-point): 4 s on 4 vCPUs (AMD EPYC).", "HSE06 single point with band energies (4 atoms, 196 k-points, bands at 6 k-points): 14 s on 16 vCPUs (AMD EPYC).", "HSE06 single point, 4 runs: from 19 s (4 atoms, 196 k-points) to 8.0 min (24 atoms, 12 k-points, cell with vacuum) on 16 vCPUs (AMD EPYC), summing to 15 min.", "Together these used 7.4 vCPU-hours.", "These runs were for 3 cuts of its faces together."]}}